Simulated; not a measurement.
{"formula": "CaLu2O4", "space_group": "Pnma", "property": "band gap", "method": {"name": "HSE06, without phonons or spin–orbit coupling, but for the values that name the coupling", "program": "dft"}, "notes": ["The change that spin–orbit coupling makes to the gap is from HSE06 made self-consistent with it."], "structure": {"cell": {"a": 9.695, "b": 3.285, "c": 11.549}, "sites": [["Ca", "4c", 0.2454, 0.25, 0.1489], ["Lu", "4c", 0.0771, 0.25, 0.8895], ["Lu", "4c", 0.0783, 0.25, 0.3875], ["O", "4c", 0.0783, 0.25, 0.58], ["O", "4c", 0.2868, 0.25, 0.8186], ["O", "4c", 0.3686, 0.25, 0.5216], ["O", "4c", 0.4906, 0.25, 0.2857]], "relaxed_in": "r²SCAN", "starting_structure": "a measured one from the Crystallography Open Database"}, "values": {"band_gap_eV": 5.35, "gap_type": "direct", "valence_top_at": "Γ", "conduction_bottom_at": "Γ", "least_direct_gap_eV": 5.35, "band_gap_with_spin_orbit_eV": 5.33, "least_direct_gap_with_spin_orbit_eV": 5.33}, "ground_state": {"method": "r²SCAN", "program": "dft", "energy_above_hull_meV_per_atom": 32, "band_gap_eV": 4.04, "magnetic_order": "none"}, "notes_on_the_results": {"on_the_method": {"known_error": "In our tests on crystals other than halides to which it gave 4 to 6 eV, HSE06 missed 14 measured band gaps by 0.4 eV on average, nearly always too narrow, and 28 edges of absorption by as much, either way."}}, "run_times": {"this_property": ["HSE06 single point (28 atoms, 12 k-points): 1.7 min on 16 vCPUs (AMD EPYC).", "r²SCAN+SOC single point with band energies (28 atoms, 20 k-points, with a search for the band edges): 30 min on 16 vCPUs (Intel Xeon).", "HSE06+SOC single point (28 atoms, 12 k-points): 12 min on 32 vCPUs (AMD EPYC).", "Together these used 15 vCPU-hours."]}}